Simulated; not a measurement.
{"formula": "LiPbSeI", "space_group": "R3m", "property": "refractive index and optical absorption", "method": {"name": "r²SCAN with spin–orbit coupling, by independent particles, with the shift that would give HSE06's gap without the coupling, and without excitons, local fields or phonons", "program": "dft", "known_error": "In our tests it missed 15 measured gaps of compounds of Tl, Pb or Bi by 0.4 eV on average, mostly too low, and eight refractive indices were 4% too high."}, "notes": ["Each transition is smeared by 0.1 eV, which limits how well an onset is placed.", "In our tests on five halides of Tl or Pb, HSE06's gap with the coupling was 0.4 to 1.0 eV narrower than the measured one.", "The remaining notes are on the crystal's structure and ground state.", "Without spin–orbit coupling, the gap in r²SCAN+rVV10 of a compound of Pb, Bi or Po can be far wider than the real one, as it is in PbTe and Bi₂Te₃.", "With spin–orbit coupling a gap in r²SCAN+rVV10 is usually too narrow, so it needn't be nearer the real one than the gap without."], "caution": "Some of these results are doubtful; see the notes after them.", "values": {"refractive_index_at_long_wavelengths": 2.78, "electronic_permittivity": 7.72, "refractive_index_at_589_nm": 3.2, "refractive_index_at_589_nm_by_polarisation": {"across c": 3.23, "along c": 3.16}, "birefringence_at_long_wavelengths": 0.008, "birefringence_at_589_nm": 0.067, "abbe_number": null, "onset_of_direct_absorption_at_1_per_μm_eV": 1.77, "onset_above_band_gap_eV": 0.01, "onset_of_direct_absorption_at_10_per_μm_eV": 2.59, "direct_absorption_at_589_nm_per_μm": 3.0, "efficiency_of_an_ideal_solar_cell_0.5_μm_thick_by_direct_absorption_percent": 26.2}, "structure": {"cell": {"a": 4.246, "c": 21.739}, "sites": [["Li", "3a", 0, 0, 0], ["Pb", "3a", 0, 0, 0.4766], ["Se", "3a", 0, 0, 0.7366], ["I", "3a", 0, 0, 0.2558]], "relaxed_in": "r²SCAN+rVV10", "starting_structure": "a calculated one from the Alexandria database"}, "ground_state": {"method": "r²SCAN+rVV10", "program": "dft", "energy_above_hull_meV_per_atom": 44, "magnetic_order": "none"}, "notes_on_the_results": {"notes": ["Every transition is moved up by 0.20 eV, which without the coupling would make the least direct gap 2.44 eV, as in HSE06. The coupling narrows r²SCAN's least direct gap by 0.69 eV, to 1.56 eV, which the shift makes 1.75 eV. The band gap is taken as 1.75 eV too, since the change in r²SCAN's would leave the one in HSE06 at 1.76 eV, above that direct gap.", "The polarisations' onsets lie close together: their spread, from where one reaches 1 per μm to where all do, is 0.04 eV.", "Up to 9 eV, the mean ε₂, smoothed by 0.1 eV, has peaks of 12 at 3.6 eV, 12 at 4.7 eV and 4.9 at 8.0 eV.", "Light of 589 nm lies above the direct gap, so the index there is the real part of a complex one, which we haven't tested and which can change fast with the wavelength. The mean index rises by 0.3973 from 656 to 486 nm, for an Abbe number of 5.6, which doesn't count, since the crystal absorbs at or near those wavelengths.", "Sunlight (AM1.5G) offers 20.9 mA/cm² above the band gap of 1.75 eV, of which a film 500 nm thick on a mirror, with no reflection at its front, absorbs 19.5. With only the radiative loss of a perfect absorber with that gap, a film's efficiency would be 26.2%.", "Without the coupling, by the same functional and shift, absorption would reach 1 per μm at 2.51 eV, which is 0.39 eV above its band gap of 2.12 eV; the spread between polarisations would be 0.18 eV; the index at 589 nm would be 2.95; a film's efficiency would be 9.8%."]}, "run_times": {"this_property": ["r²SCAN single point, 2 runs (4 atoms): 8 s (108 k-points) and 8 s (392 k-points) on 4 vCPUs (Intel Xeon).", "r²SCAN single point with band energies, 3 runs (4 atoms, 108 k-points): from 6 s (bands at 27 k-points) to 8 s (bands at 26 k-points) on 4 vCPUs (Intel Xeon), summing to 22 s.", "HSE06 single point with band energies (4 atoms, 108 k-points, bands at 3 k-points): 16 s on 16 vCPUs (Intel Xeon).", "r²SCAN+SOC single point with band energies (4 atoms, 108 k-points, with a search for the band edges over many further k-points): 8 s on 16 vCPUs (Intel Xeon).", "r²SCAN+SOC single point with independent-particle optics (4 atoms, 196 k-points, 24,500-point k-mesh for the optics, 92 bands): 5.9 min on 16 vCPUs (Intel Xeon).", "r²SCAN single point with independent-particle optics (4 atoms, 196 k-points, 24,500-point k-mesh for the optics, 46 bands): 1.8 min on 16 vCPUs (Intel Xeon).", "r²SCAN single point with independent-particle optics (4 atoms, 196 k-points, 46 bands, k·p interpolation between the k-points): 18 s on 4 vCPUs (Intel Xeon).", "Together these used 2.2 vCPU-hours."]}}